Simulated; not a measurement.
{"formula": "CoV2S6", "space_group": "C2/m", "property": "plasma frequency and Fermi velocity", "method": {"name": "r²SCAN+rVV10", "program": "The DFT code and BoltzTraP2 26.3.1", "known_error": "In our tests on 28 metals, its plasma frequencies missed the measured ones by 13% in the median and were mostly too high, most of all in the magnets Fe and FeSn, at 1.7 and 2.6 times the measured."}, "notes": ["BoltzTraP2 interpolated the bands from 1527 irreducible k-points. The sums over the Fermi surface are at 300 K, without spin–orbit coupling. The plasma frequency is Drude's, unscreened. All electrons are taken to have one mean free path λ, which isn't calculated. Correlations that make electrons heavier are left out.", "These are the figures of the magnetic order that is given, and can change much with that order.", "The remaining notes are on the crystal's structure and ground state.", "Without a U, r²SCAN+rVV10 can turn an insulating sulfide or selenide with moments into a metal, as r²SCAN did GaV₄S₈ in our tests, though most such metals had no gap in HSE06 either.", "r²SCAN+rVV10 can give a metal moments that are too large, or that the real one lacks, and can choose the wrong order."], "caution": "Some of these results are doubtful; see the notes after them.", "values": {"plasma_frequency_eV": 1.92, "rms_fermi_velocity_1e5_m_per_s": 4.35, "resistivity_times_mean_free_path_1e-16_ohm_m2": 61.9, "lowest_plasma_frequency_eV": 0.19, "highest_plasma_frequency_eV": 3.28, "resistivity_times_mean_free_path_along_best_axis_1e-16_ohm_m2": 21.6, "resistivity_times_mean_free_path_along_worst_axis_1e-16_ohm_m2": null}, "structure": {"cell": {"a": 11.784, "b": 3.083, "c": 9.565, "beta": 117.33}, "sites": [["Co", "2a", 0, 0, 0], ["V", "4i", 0.3231, 0, 0.7098], ["S", "4i", 0.0073, 0, 0.2326], ["S", "4i", 0.2077, 0, 0.1244], ["S", "4i", 0.3344, 0, 0.4588]], "relaxed_in": "r²SCAN+rVV10", "starting_structure": "a calculated one from the Alexandria database"}, "ground_state": {"method": "r²SCAN+rVV10", "program": "dft", "energy_above_hull_meV_per_atom": 144, "magnetic_order": "antiferromagnetic", "kind_of_order_is_decided_in_this_method": false}, "notes_on_the_results": {"notes": ["The plasma frequency is 3.28 eV along b, 0.55 at 9° from the normal to the ab plane and 0.19 at 9° from a, with a root mean square of 1.92. On their own k-mesh, these sums have 0.13 states per eV and atom at the Fermi level.", "The resistivity times λ is 21.6 × 10⁻¹⁶ Ω m² along b, 559 at 11° from the normal to the ab plane and 2000 at 11° from a, with a harmonic mean of 61.9. A product of over 999 isn't given as a value, since it is only rough, and the k-mesh's noise can make it far too low.", "A plasma frequency under 0.2 eV may be mostly the k-mesh's noise.", "Its free electrons move almost only along one direction. Such a metal often opens a gap by a Peierls distortion, which needs a larger cell or less symmetry than the relaxation allows.", "The remaining notes are on the crystal's structure and ground state.", "The magnetic order is undecided, since the lowest states are too close to rank with confidence."]}, "run_times": {"this_property": ["r²SCAN+rVV10 single point with band energies, 9 runs (18 atoms, 480 k-points, spin-polarised): from 32 s (bands at 74 k-points) to 81 s (bands at 320 k-points) on 16 vCPUs (AMD EPYC), summing to 8.8 min.", "BoltzTraP2, band interpolation and Boltzmann transport, 4 runs (18 atoms, 12 bands): from 4 s (74 irreducible k-points) to 11 s (1,527 irreducible k-points) on 4 vCPUs (Intel Xeon), summing to 24 s.", "Together these used 2.4 vCPU-hours."]}}